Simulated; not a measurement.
{"formula": "CrFeIr2", "space_group": "P4/mmm", "property": "relaxed structure and formation energy", "method": {"name": "r²SCAN", "program": "dft", "known_error": "On magnetic metals in our tests, it missed measured formation enthalpies by 0.08 eV per atom and volumes by 2% on average. Its competing phases and elements may have used any of our builds. Put on one zero, their energies agreed within 0.13 meV per atom in nine of ten, but about one magnetic run in fifty ended in another state."}, "notes": ["A learned potential took the relaxation's first steps, and DFT finished it. No distortion of lower symmetry was looked for, except any that an order of spins or orbitals brings, so the crystal may be unstable against one.", "The values with spin–orbit coupling rest on a further run, with no atom moved and the spins started along c. All the others leave it out.", "The hull is built from a list of measured and predicted phases of these elements, in the same method. Most of those were relaxed by a learned potential and then loosely by DFT, which in a few left the potential's cell as it was.", "In our tests the cohesive energies of 22 transition metals missed by 0.4 eV per atom on average, and a compound carries its elements' errors in proportion.", "The states at the Fermi level are averaged over about 0.1 eV.", "The formation energy is relative to antiferromagnetic bcc Cr, ferromagnetic bcc Fe and fcc Ir.", "Our list of phases has no other structure of this formula, so none was compared.", "r²SCAN puts the magnetic metals Cr, Fe and Co too low in energy beside many of their compounds, so one that has been made can seem unstable, most of all where that element is among its competing phases. In our tests, the formation energies of CoSb, Co₂P, Zr₂Co, HfCo₂, FeGe, FeSi and Cr₃Si lay about 0.1 to 0.2 eV per atom above measured ones, but those of Pt's alloys with Cr or Fe (CrPt₃, FePt, FePt₃ and Fe₃Pt) lay about as far below.", "r²SCAN can give a metal moments that are too large, or that the real one lacks, and can choose the wrong order."], "structure": {"cell": {"a": 2.73, "c": 7.193}, "sites": [["Cr", "1a", 0, 0, 0], ["Fe", "1b", 0, 0, 0.5], ["Ir", "2h", 0.5, 0.5, 0.2575]], "relaxed_in": "r²SCAN", "before_relaxation": {"source": "a calculated one from the Alexandria database", "space_group": "P4/mmm", "cell": {"a": 2.686, "c": 7.345}, "sites": [["Cr", "1a", 0, 0, 0], ["Fe", "1b", 0, 0, 0.5], ["Ir", "2h", 0.5, 0.5, 0.2436]]}}, "values": {"formation_energy_eV_per_atom": -0.241, "energy_above_hull_meV_per_atom": 0, "cohesive_energy_eV_per_atom": 5.84, "band_gap_eV": 0.0, "states_at_fermi_level_per_eV_per_atom": 0.49, "unenhanced_sommerfeld_coefficient_mJ_per_K2_per_mol_of_atoms": 1.15, "density_g_per_cm3": 15.25, "volume_Å3_per_atom": 13.4, "magnetic_order": "antiferromagnetic", "kind_of_order_is_decided_in_this_method": true, "net_moment_μB_per_formula_unit": 0.0, "formation_energy_with_spin_orbit_eV_per_atom": -0.242, "band_gap_with_spin_orbit_eV": 0.0, "states_at_fermi_level_with_spin_orbit_per_eV_per_atom": 0.5, "dimensions_of_bonding": 3, "is_polar": false, "nearest_neighbours_Å": {"Fe–Ir": 2.6, "Cr–Ir": 2.68}, "neighbours": {"Cr": "8 Ir at 2.68 Å and 4 Cr at 2.73 Å [cuboctahedron]", "Fe": "8 Ir at 2.60 Å and 4 Fe at 2.73 Å [cuboctahedron]", "Ir": "4 Fe at 2.60 Å, 4 Cr at 2.68 Å and 4 Ir at 2.73 Å [cuboctahedron]"}, "shortest_distances_of_other_pairs_Å": {"Cr–Fe": 3.6}, "lowest_mixture_of_other_formulas": [{"formula": "CrIr", "space_group": "Pmma", "share_of_atoms": 0.5, "formation_energy_eV_per_atom": -0.249, "structure_is_by_analogy": true}, {"formula": "FeIr", "space_group": "Pm-3m", "share_of_atoms": 0.5, "formation_energy_eV_per_atom": -0.2, "structure_is_by_analogy": true}], "energy_above_that_mixture_meV_per_atom": -16}, "run_times": {"relaxation_and_ground_state": ["The learned potential PET-OMat, first guess at the structure, which DFT may not use (4 atoms): 7 s on 4 vCPUs (AMD EPYC).", "r²SCAN single point, 16 runs: from 6 s (4 atoms, 784 k-points, light settings) to 43 s (8 atoms, 400 k-points, spin-polarised, light settings) on 4 vCPUs (Intel Xeon), summing to 5.6 min.", "r²SCAN relaxation (4 atoms, 726 k-points, spin-polarised, 10 steps): 3.4 min on 4 vCPUs (Intel Xeon).", "r²SCAN relaxation, 3 runs (spin-polarised): from 9 s (4 atoms, 3,888 k-points, 5 steps) to 30 s (8 atoms, 384 k-points, 5 steps) on 16 vCPUs, summing to 49 s.", "r²SCAN single point with band energies (8 atoms, 810 k-points, bands at 205 k-points, spin-polarised): 26 s on 16 vCPUs (Intel Xeon).", "r²SCAN single point with density of states (8 atoms, 216 k-points, 1,728-point k-mesh for the density of states, spin-polarised): 7 s on 16 vCPUs (AMD EPYC).", "r²SCAN+SOC single point with density of states (8 atoms, 216 k-points, 1,728-point k-mesh for the density of states): 52 s on 16 vCPUs (Intel Xeon).", "Together these used 72 vCPU-minutes."]}}